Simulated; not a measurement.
{"formula": "YPdAl6", "space_group": "P4/mmm", "property": "orbital make-up of the electronic states", "method": {"name": "r²SCAN, with Löwdin's projections of the states", "program": "our DFT code", "known_error": "In our tests on 61 crystals, our DFT code and VASP agreed within 0.05 eV on a centre and 1 point on a share nine times in ten, but another choice of orbitals often changes a share by 10 to 60% of itself, and typically moves a centre by 0.1 eV, or by 0.3 for an early metal's d and 0.7 for a metal's p."}, "notes": ["Our DFT code projects the states on free atoms' orbitals, made orthogonal by Löwdin's method, and our own script averages over energy, so counts and shares are approximate.", "A shell's centre is the mean energy of the middle 80% of its filled states, over all its element's atoms, and its marks are the means around their 10% and 90% points. Its count includes its share of the bonds, so a formally empty shell has one too.", "Energies are from the Fermi level, and states are counted down to −12 eV, or −17 for Y 4d and Al 3p. A shell may have gaps between its marks, so its centre is a mean and needn't be a level. Weight in a distant band can pull a mark far out, and the centre too.", "Densities of states are of both spins, and are converged to about 5%, except beside narrow peaks and in dips. Those at the Fermi level are averaged over about 0.1 eV, so beside a steep edge they take in its tail.", "The rest of the states lies in shells that aren't named, such as most elements' outer s, or in no orbital, as between the atoms. Most metals' empty p shells aren't projected on, so their neighbours' counts and shares take in part of that weight.", "The d shell of Y is wide enough to take in part of the neighbours' states, so its weight in the filled states and at the Fermi level can be too high."], "values": {"filled_shells": {"Y 4d": {"electrons_per_atom": 2.1, "centre_eV": -2.48, "lower_mark_eV": -6.3, "upper_mark_eV": -0.5}, "Pd 4d": {"electrons_per_atom": 9.3, "centre_eV": -4.76, "lower_mark_eV": -6.0, "upper_mark_eV": -3.1}, "Al 3p": {"electrons_per_atom": 2.2, "centre_eV": -3.61, "lower_mark_eV": -7.6, "upper_mark_eV": -1.0}}, "states_at_the_fermi_level_per_eV_per_atom": 0.19, "mean_states_per_eV_per_atom_in_ranges_from_the_fermi_level": {"−1.5 to 0 eV": 0.3, "−0.3 to 0 eV": 0.21, "0 to 0.3 eV": 0.16, "0 to 1.5 eV": 0.42}, "shares_at_the_fermi_level_percent": {"Al 3p": 62, "Y 4d": 22, "Pd 4d": 3, "the rest": 13}, "states_at_the_fermi_level_per_eV_per_atom_of_its_element": {"Y 4d": 0.34, "Pd 4d": 0.041, "Al 3p": 0.16}}, "structure": {"cell": {"a": 4.18, "c": 8.568}, "sites": [["Y", "1a", 0, 0, 0], ["Pd", "1b", 0, 0, 0.5], ["Al", "2h", 0.5, 0.5, 0.1448], ["Al", "4i", 0, 0.5, 0.3318]], "relaxed_in": "r²SCAN", "starting_structure": "a calculated one from the Alexandria database"}, "ground_state": {"method": "r²SCAN", "program": "our DFT code", "energy_above_hull_meV_per_atom": 50, "magnetic_order": "none"}, "notes_on_the_results": {"notes": ["Within 1.5 eV of the Fermi level the density of states, per eV and atom and averaged over about 0.1 eV, is highest (0.70) at +1.15 eV. Within 1.5 eV of the Fermi level it is lowest (0.15) at +0.25 eV."]}, "run_times": {"this_property": ["Our DFT code, r²SCAN single point with density of states (8 atoms, 324 k-points, 2,048-point k-mesh for the density of states): 7 s on 16 vCPUs (AMD EPYC)."]}}